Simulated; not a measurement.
{"formula": "FeAsS", "space_group": "Pmn2_1", "property": "relaxed structure and formation energy", "method": {"name": "r²SCAN", "program": "dft", "known_error": "On magnetic metals in our tests, it missed measured formation enthalpies by 0.08 eV per atom and volumes by 2% on average. Its competing phases and elements may have used any of our builds. Put on one zero, their energies agreed within 0.13 meV per atom in nine of ten, but about one magnetic run in fifty ended in another state."}, "notes": ["A learned potential took the relaxation's first steps, and DFT finished it. No distortion of lower symmetry was looked for, except any that an order of spins or orbitals brings, so the crystal may be unstable against one.", "The hull is built from a list of measured and predicted phases of these elements, in the same method. Most of those were relaxed by a learned potential and then loosely by DFT, which in a few left the potential's cell as it was.", "In our tests the cohesive energies of 22 transition metals missed by 0.4 eV per atom on average, and a compound carries its elements' errors in proportion.", "The states at the Fermi level are averaged over about 0.1 eV.", "r²SCAN can give a metal moments that are too large, or that the real one lacks, and can choose the wrong order."], "structure": {"cell": {"a": 3.235, "b": 5.696, "c": 4.794}, "sites": [["Fe", "2a", 0, 0.2365, 0], ["As", "2a", 0, 0.6174, 0.1851], ["S", "2a", 0, 0.8789, 0.807]], "relaxed_in": "r²SCAN", "before_relaxation": {"source": "a calculated one from the Open Quantum Materials Database", "space_group": "Pmn2_1", "cell": {"a": 3.177, "b": 5.705, "c": 4.858}, "sites": [["Fe", "2a", 0, 0.2346, 0], ["As", "2a", 0, 0.6147, 0.1835], ["S", "2a", 0, 0.8818, 0.8069]]}}, "values": {"formation_energy_eV_per_atom": -0.351, "energy_above_hull_meV_per_atom": 15, "cohesive_energy_eV_per_atom": 3.85, "band_gap_eV": 0.0, "states_at_fermi_level_per_eV_per_atom": 0.09, "unenhanced_sommerfeld_coefficient_mJ_per_K2_per_mol_of_atoms": 0.2, "density_g_per_cm3": 6.12, "volume_Å3_per_atom": 14.72, "magnetic_order": "antiferromagnetic", "kind_of_order_is_decided_in_this_method": true, "net_moment_μB_per_formula_unit": 0.0, "dimensions_of_bonding": 3, "is_polar": true, "nearest_neighbours_Å": {"Fe–S": 2.24, "Fe–As": 2.34}, "neighbours": {"Fe": "3 S (1 at 2.24 and 2 at 2.28 Å) and 3 As (1 at 2.34 and 2 at 2.36 Å) [FeS₃As₃ octahedron, angles 85 to 93°]", "As": "3 Fe (1 at 2.34 and 2 at 2.36 Å) and 1 S at 2.35 Å", "S": "3 Fe (1 at 2.24 and 2 at 2.28 Å) and 1 As at 2.35 Å"}, "shortest_distances_of_other_pairs_Å": {"Fe–Fe": 3.24}, "lowest_mixture_of_other_formulas": [{"formula": "FeS", "space_group": "P4/nmm", "share_of_atoms": 0.667, "formation_energy_eV_per_atom": -0.55, "structure_is_from": "the Materials Project"}, {"formula": "As", "share_of_atoms": 0.333}], "energy_above_that_mixture_meV_per_atom": 15}, "measured": ["Measured on FeAsS (P21/c): band gap 0.78 eV.", "Measured on FeAsS (arsenopyrite, P21/c): density 6.1 g/cm³ (specific gravity).", "Measured on FeAsS (arsenopyrite, P21/c): density 6.1 g/cm³.", "Measured on FeAsS (P-1): volume 14.54 Å³/atom (diffraction)."], "notes_on_the_results": {"notes": ["Through its 3 S, Fe shares corners with 6 Fe (Fe–S–Fe 90 to 122°). That count leaves out As.", "The formation energy is relative to ferromagnetic bcc Fe, black As (not its usual form) and orthorhombic S₈.", "Another structure of this formula, a measured one (COD 9016639) in space group P2_1/c, lies 10 meV per atom below the crystal. That structure has a formation energy of −0.362 eV per atom and 14.2 Å³ per atom, and is listed with 12 atoms in its primitive cell. On its own mesh of k-points, that structure's gap is 0.8 eV in r²SCAN (a full calculation, which looks between those k-points, may find it up to 1 eV narrower, or closed).", "It has no gap, as the valence and conduction bands overlap, by at least 0.24 eV."]}, "run_times": {"relaxation_and_ground_state": ["The learned potential PET-OMat, first guess at the structure, which DFT may not use (6 atoms): 4 s on 4 vCPUs (AMD EPYC).", "r²SCAN single point, 17 runs: from 9 s (6 atoms, 360 k-points, light settings) to 45 s (6 atoms, 1,008 k-points, spin-polarised) on 4 vCPUs (Intel Xeon), summing to 8.1 min.", "r²SCAN single point, 11 runs (spin-polarised): from 10 s (12 atoms, 180 k-points, light settings) to 52 s (12 atoms, 576 k-points) on 16 vCPUs (Intel Xeon), summing to 3.8 min.", "r²SCAN relaxation, 3 runs (spin-polarised): from 29 s (6 atoms, 432 k-points, 7 steps) to 73 s (6 atoms, 1,008 k-points, 5 steps) on 16 vCPUs (Intel Xeon), summing to 2.4 min.", "r²SCAN single point with band energies, 4 runs (6 atoms, 1,008 k-points, spin-polarised): from 36 s (bands at 616 k-points) to 65 s (bands at 1,145 k-points) on 16 vCPUs (Intel Xeon), summing to 3.6 min.", "Together these used 3.1 vCPU-hours."]}}